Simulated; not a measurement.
{"formula": "Ni6In2C", "space_group": "Fm-3m", "property": "electric field gradients and quadrupole couplings", "method": {"name": "r²SCAN", "program": "our DFT code", "known_error": "In our tests on 74 crystals, 83 quadrupole couplings of various elements lay typically 10% from the measured ones, and within 25% four times in five, though small ones can be far off."}, "notes": ["The gradients are for atoms at rest. Vzz is the tensor's principal value of largest size. A coupling is the size of eQVzz/h, for the isotope's tabulated quadrupole moment Q (Stone, IAEA, INDC(NDS)-0833, 2021).", "Spin–orbit coupling is left out, which can move the gradients at and beside In. In our tests it moved some heavy elements' by next to nothing, and Bi's in Bi₂Se₃ by over half.", "The gradient at Ni is less sure than the known error says. In our repeats of gradients over 0.3 × 10²¹ V/m² that passed our other checks, our DFT code's and VASP's sizes differed by over a quarter at 17 of 48 sites of Ni and 12 of 44 of Ir, against 4% of all others."], "caution": "The crystal's structure or ground state is in some doubt; see the notes after the results.", "values": {"sites": {"Ni": {"Vzz_1e21_V_per_m2": 1.46, "asymmetry": 0.0, "Vzz_axis": "along ⟨100⟩ (towards a neighbouring C)", "isotope": "61Ni", "quadrupole_coupling_size_MHz": 5.71, "highest_NQR_line_MHz": 2.85}, "In": {"Vzz_1e21_V_per_m2": 0.0}, "C": {"Vzz_1e21_V_per_m2": 0.0}}}, "structure": {"cell": {"a": 7.519}, "sites": [["Ni", "24e", 0.2523, 0, 0], ["In", "8c", 0.25, 0.25, 0.25], ["C", "4a", 0, 0, 0]], "relaxed_in": "r²SCAN", "starting_structure": "a guess, made by putting other elements into another crystal's structure, and relaxing or resizing it with learned potentials"}, "ground_state": {"method": "r²SCAN", "program": "our DFT code", "energy_above_hull_meV_per_atom": 0, "magnetic_order": "none"}, "notes_on_the_results": {"notes": ["Among the atoms of Ni, Vzz lies along 3 different directions.", "By Löwdin's projections, Ni's d orbitals hold 8.87 electrons, and dxy + dx²−y² − (dxz + dyz)/2 − dz² is +0.25, with z along the axis of Vzz. These counts move charge from anions to cations, so they compare only between sites with like neighbours, and to about 0.03 electron. A positive imbalance makes Vzz more positive, but uneven p orbitals, which aren't counted, often outweigh it.", "The remaining notes are on the crystal's structure and ground state.", "Learned potentials relaxed some other structures of this formula and put them higher, and DFT didn't calculate them, so one may still be lower."]}, "run_times": {"this_property": ["Our DFT code, r²SCAN single point with electric field gradients, 2 runs (9 atoms): 15 s (12×12×12 k-mesh) and 26 s (16×16×16 k-mesh) on 4 vCPUs (AMD EPYC).", "Our DFT code, r²SCAN single point (9 atoms, 1,024 k-points): 14 s on 4 vCPUs (AMD EPYC).", "Together these used 3.7 vCPU-minutes."]}}